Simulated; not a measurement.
{"material": "amorphous Si₆₇Ca₁₉Al₁₄ oxide", "family": "silicate glasses and oxynitrides", "design": {"base": "Si", "second": "Al", "second_percent": 14, "third": "Ca", "third_percent": 19, "fourth": null, "fourth_percent": 0, "nitrogen": 0}, "nominal_atomic_percent": {"Al": 5.11, "Ca": 6.93, "O": 63.5, "Si": 24.45}, "method": "One cell of this glass, which learned potentials quenched from the melt and DFT then relaxed. One cell's values scatter about the glass's. Springs kept the hot anions from pairing. So fast a quench leaves more disorder than a real glass has, and the composition may really crystallise or unmix. VASP then calculated the cells in r²SCAN+rVV10 at one k-point, without spin. A cell counts as relaxed if no force is over 0.15 eV/Å. A learned potential proposes how the ions follow a strain or a field, and directions in which it slides are pinned. That can leave one cell's modulus a fifth too high. The moduli are Voigt's averages, an upper bound. Neighbours are counted within 1.32 times the cation's usual distance to its three nearest anions, and their means are over the cations. The mean bond length averages each kind of bond's median. The formation energy is from the elements' crystals and molecules, whose runs had their own cutoff and k-meshes, with no correction. The electrons' responses are plain r²SCAN's. The spectrum is of independent electrons on a finer mesh, with the empty bands raised by HSE06's shift. Tauc's line is fitted where α is 30,000 to 200,000 per cm, and no gap is given where it ends well below the cells' lowest transitions. The index is at 633 nm, from ε∞ in a finite field, with that spectrum's dispersion.", "check_against_measurements": {"summary": "Against measurements on dense films and bulk glasses of oxides and oxynitrides, this method's mean error, and its root-mean-square error in a change, were: density 1% low and 5% (45 cases); Young's modulus 18% low and 21% (29 cases); index 1% high and 3% (34 cases); dielectric constant κ 3% low and 37% (76 cases); Tauc gap 13% low and 23% (31 cases, and 1 with no value). Over amorphous materials of all sorts, they were 1% high and 2% for 50 bond lengths, and 1% high and 13% for 53 coordination numbers. No formation energy or thermal conductivity was compared.", "properties": {"density": {"bar": "met", "least_change_taken_as_resolved": "12%"}, "Young's modulus": {"bar": "missed, with an error in a change of 21% (23% among films), against a bar of 11% and 64% for predicting no change", "least_change_taken_as_resolved": "26%"}, "refractive index": {"bar": "missed, with an error in a change of 4.1% among films, against a bar of 3.5% and 19% for predicting no change", "least_change_taken_as_resolved": "7%"}, "dielectric constant κ": {"bar": "missed, with an error in a change of 37% (45% among films), against a bar of 15% and 90% for predicting no change", "least_change_taken_as_resolved": "57%"}, "Tauc gap": {"bar": "missed, with an error in a change of 23%, against a bar of 9% and 39% for predicting no change", "least_change_taken_as_resolved": "26%"}, "mean bond length": {"bar": "missed, with an error in a change of 2.7% among films, against a bar of 2% and 22% for predicting no change", "least_change_taken_as_resolved": "4%"}, "mean coordination number": {"bar": "missed, with an error in a change of 13% (15% among films), against a bar of 10% and 69% for predicting no change", "least_change_taken_as_resolved": "17%"}}}, "atoms_in_the_cell": {"Al": 4, "Ca": 7, "O": 63, "Si": 25}, "density_g_per_cm3": 2.438, "youngs_modulus_gpa": 66.028, "mean_coordination": 4.333, "mean_bond_length_angstrom": 1.837, "formation_energy_ev_per_atom": -3.064, "bulk_modulus_gpa": 38.343, "shear_modulus_gpa": 27.217, "failures": [], "structure_from_the_learned_potential": {"cubic_cell_side_angstrom": 11.299, "positions_angstrom": {"Al": [[1.669, 5.903, 4.278], [9.685, 8.644, 4.001], [5.916, 4.842, 5.526], [6.066, 1.061, 7.792]], "Ca": [[9.379, 5.954, 5.859], [3.716, 9.779, 9.592], [3.597, 10.81, 6.212], [4.886, 2.105, 11.229], [9.519, 10.821, 9.506], [11.062, 10.979, 1.453], [7.733, 7.162, 9.357]], "O": [[10.5, 6.272, 1.479], [10.53, 8.87, 2.455], [0.789, 7.135, 3.469], [4.452, 8.644, 5.777], [10.9, 9.779, 7.799], [8.647, 10.024, 4.104], [2.374, 9.985, 7.947], [1.882, 8.037, 9.795], [1.932, 5.538, 8.805], [1.139, 7.952, 0.94], [3.054, 2.52, 4.525], [6.723, 1.219, 0.471], [6.217, 3.734, 6.817], [5.698, 10.44, 4.551], [5.135, 4.077, 4.215], [7.65, 9.347, 9.174], [6.907, 9.165, 6.579], [3.14, 0.635, 10.186], [7.618, 1.083, 4.607], [0.755, 0.638, 8.718], [10.461, 8.336, 5.541], [5.737, 2.333, 8.941], [4.326, 4.469, 8.675], [10.84, 6.997, 10.338], [1.123, 11.011, 6.068], [9.579, 0.881, 2.858], [5.232, 1.46, 3.553], [11.295, 2.746, 1.853], [0.825, 0.279, 3.502], [8.844, 7.144, 3.701], [5.387, 10.656, 8.224], [7.347, 5.528, 4.803], [2.565, 5.065, 3.06], [0.723, 7.462, 7.465], [9.944, 3.914, 6.538], [10.102, 0.572, 5.364], [11.047, 4.32, 11.02], [4.292, 5.559, 1.073], [5.477, 1.099, 6.155], [0.911, 1.827, 11.012], [2.707, 6.655, 5.43], [6.409, 7.929, 4.168], [9.384, 7.422, 7.705], [8.779, 5.503, 10.768], [9.941, 3.178, 4.016], [2.881, 1.421, 6.968], [8.287, 2.85, 10.386], [6.667, 6.191, 2.248], [6.174, 6.982, 11.015], [0.735, 2.274, 5.521], [7.654, 0.25, 7.812], [2.218, 2.95, 9.184], [6.966, 4.758, 9.096], [5.192, 6.2, 6.334], [2.113, 4.03, 0.653], [2.502, 3.986, 6.755], [4.01, 3.105, 2.043], [3.424, 7.459, 7.837], [6.463, 4.39, 0.314], [11.17, 9.678, 10.711], [9.358, 0.65, 0.108], [8.65, 2.836, 1.583], [0.419, 4.881, 4.935]], "Si": [[2.409, 2.552, 6.001], [6.067, 0.724, 4.71], [0.552, 8.244, 10.75], [6.946, 10.074, 7.958], [1.84, 1.45, 9.695], [0.701, 3.25, 0.481], [8.956, 0.269, 4.254], [7.31, 6.668, 3.645], [3.921, 7.15, 6.292], [5.973, 9.0, 5.249], [1.952, 7.114, 8.429], [0.986, 10.69, 7.672], [10.861, 3.588, 5.318], [7.667, 4.31, 10.521], [0.374, 0.62, 4.95], [0.095, 7.521, 2.123], [2.748, 4.22, 8.355], [9.86, 2.489, 2.577], [5.885, 5.9, 0.829], [5.8, 3.861, 8.336], [8.211, 1.753, 0.357], [10.333, 5.748, 11.259], [4.373, 2.833, 3.629], [3.219, 4.548, 1.739], [10.626, 8.257, 7.14]]}}, "structure_relaxed_by_dft": {"cubic_cell_side_angstrom": 11.265, "positions_angstrom": {"Al": [[1.657, 5.882, 4.276], [9.658, 8.627, 3.982], [5.919, 4.809, 5.502], [6.044, 1.066, 7.761]], "Ca": [[9.392, 5.926, 5.82], [3.724, 9.741, 9.576], [3.582, 10.764, 6.183], [4.856, 2.085, 11.206], [9.506, 10.837, 9.473], [11.031, 10.973, 1.436], [7.712, 7.147, 9.307]], "O": [[10.458, 6.25, 1.474], [10.496, 8.86, 2.433], [0.757, 7.108, 3.48], [4.46, 8.612, 5.778], [10.86, 9.746, 7.79], [8.604, 9.991, 4.1], [2.38, 9.944, 7.926], [1.886, 8.022, 9.766], [1.903, 5.518, 8.795], [1.146, 7.905, 0.944], [3.032, 2.506, 4.503], [6.694, 1.22, 0.487], [6.186, 3.69, 6.792], [5.692, 10.4, 4.526], [5.114, 4.064, 4.195], [7.675, 9.332, 9.147], [6.913, 9.137, 6.562], [3.125, 0.613, 10.164], [7.589, 1.096, 4.592], [0.745, 0.631, 8.695], [10.432, 8.335, 5.52], [5.704, 2.321, 8.928], [4.304, 4.469, 8.653], [10.805, 6.988, 10.299], [1.12, 10.963, 6.049], [9.542, 0.883, 2.849], [5.201, 1.446, 3.519], [11.254, 2.759, 1.855], [0.827, 0.298, 3.481], [8.837, 7.118, 3.678], [5.388, 10.62, 8.204], [7.353, 5.479, 4.772], [2.536, 5.044, 3.051], [0.728, 7.443, 7.433], [9.904, 3.881, 6.545], [10.07, 0.566, 5.351], [10.994, 4.305, 10.969], [4.266, 5.568, 1.073], [5.439, 1.091, 6.129], [0.903, 1.813, 10.989], [2.718, 6.627, 5.408], [6.404, 7.884, 4.161], [9.355, 7.376, 7.665], [8.731, 5.502, 10.746], [9.915, 3.169, 4.021], [2.878, 1.409, 6.958], [8.256, 2.847, 10.353], [6.654, 6.168, 2.224], [6.153, 6.956, 10.952], [0.733, 2.258, 5.516], [7.643, 0.272, 7.772], [2.208, 2.934, 9.163], [6.937, 4.749, 9.056], [5.207, 6.169, 6.319], [2.096, 4.035, 0.631], [2.491, 3.976, 6.735], [3.983, 3.103, 2.022], [3.43, 7.416, 7.822], [6.416, 4.369, 0.306], [11.157, 9.67, 10.687], [9.344, 0.676, 0.118], [8.606, 2.852, 1.592], [0.42, 4.862, 4.954]], "Si": [[2.407, 2.54, 5.988], [6.038, 0.724, 4.685], [0.558, 8.227, 10.723], [6.952, 10.052, 7.935], [1.83, 1.436, 9.672], [0.687, 3.246, 0.473], [8.92, 0.27, 4.243], [7.305, 6.63, 3.621], [3.931, 7.117, 6.278], [5.975, 8.967, 5.234], [1.948, 7.091, 8.408], [0.987, 10.645, 7.655], [10.829, 3.561, 5.329], [7.63, 4.304, 10.485], [0.376, 0.616, 4.938], [0.086, 7.498, 2.121], [2.728, 4.209, 8.338], [9.82, 2.493, 2.577], [5.859, 5.887, 0.813], [5.768, 3.846, 8.311], [8.179, 1.762, 0.365], [10.289, 5.736, 11.215], [4.349, 2.823, 3.603], [3.194, 4.548, 1.722], [10.591, 8.233, 7.116]]}}, "run_times": ["melt and quench on the learned potential PET-MAD-S 1.6 (with VASP's single points, to correct its pressure), 6 runs (99 to 104 atoms): 7,024 to 7,631 s each on 4 vCPUs (AMD EPYC).", "r²SCAN+rVV10 relaxation in VASP, 6 runs (99 to 104 atoms): 295 to 887 s each on 16 vCPUs (AMD EPYC, Intel Xeon).", "r²SCAN response to a field in VASP, 4 runs (99 to 104 atoms): 1,024 to 2,849 s each on 16 vCPUs (AMD EPYC, Intel Xeon).", "r²SCAN+rVV10 force constants in VASP, 4 runs (99 to 104 atoms): 738 to 905 s each on 16 vCPUs (AMD EPYC).", "r²SCAN+rVV10 elastic constants in VASP, 6 runs (99 to 104 atoms): 721 to 1,342 s each on 16 vCPUs (AMD EPYC, Intel Xeon).", "HSE06 levels in VASP, 4 runs (99 to 104 atoms): 138 to 331 s each on 16 vCPUs (AMD EPYC, Intel Xeon).", "r²SCAN optical spectrum in VASP, 4 runs (99 to 104 atoms): 390 to 1,128 s each on 16 vCPUs (AMD EPYC, Intel Xeon).", "r²SCAN response to a field in VASP (again, by damped steps, as the Born charges had missed their sum rule), 2 runs (99 to 101 atoms): 2,348 to 3,181 s each on 16 vCPUs (AMD EPYC)."]}